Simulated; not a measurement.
{"material": "amorphous SiO₂/largely crystalline HfO₂ with an oxide layer of 50% Be and 50% P, at 3.6×10¹⁴ cations/cm²", "family": "thinner and thicker dipole layers between amorphous silica and largely crystalline hafnia", "design": {"dopant": "P", "codopant": "Be", "share": 50, "cations": 4}, "added_cations_1e14_per_cm2": {"Be": 1.81, "P": 1.81}, "method": "Learned potentials made this structure. NEP89 quenched the two films, and PET-MAD relaxed them, and then, with every mass set to 25 u, melted the middle of the stack at 5000 K, held it at 3200 K for 4.5 ps, cooled it to 1400 K in 9 ps and then to 100 K, and relaxed it. r²SCAN at 500 eV (PAW, Γ point, dipole correction) then relaxed it for up to 12 steps, towards 0.12 eV/Å. Atoms tagged 0 stayed where the potentials put them, and those tagged 2 moved as one body. The undoped stacks' and crystalline oxides' values were calculated beforehand in the DFT code, with the same PAW files. A threshold shift is the vacuum step of a blank, which is the same stack with a layer of HfO₂, less this stack's. In trials with P alone, at eight cations a cell, no chain of bonds joined the silica to the hafnia in 3 of 16 cells. The shift of such a cell is that of two separate faces with the oxide between them, and not of a bonded gate stack. The blank's layer has as many cations as this one. What HSE06 adds to the blank is taken from a blank with eight. No cell was tested for whether bonds still join the silica to the hafnia.", "check_against_measurements": "At this dose the method failed its check. With La, Al and Y, mean shifts from the blank were 0.165 V off, where predicting no shift gives 0.166, though the three came out in the measured order. From the stack with no layer, which wasn't the check's zero, they were 0.05 V off. The measured values were interpolated or scaled from other doses, and the other elements and quantities are unchecked at this one. No measured shift was compared for Be. No measured shift was compared for P.", "limits": "There is no silicon channel, gate metal or fixed charge, and the layer was put at the interface by hand. The potentials have no explicit long-range electrostatics. PET-MAD's energies favour large dipoles more than r²SCAN's do, so it probably exaggerates differences between layers. The slab's free faces can set its gap. The melt's height is fixed by an assumed volume for each oxide, which the added thickness mostly repeats.", "note": "This is one small glass. Its step scatters from glass to glass by 0.6 to 1.2 V, depending on the layer, so only the mean of many is a prediction. A state's shares are as the DFT code divides it among the atoms, and another division would give other shares.", "zero_of_the_shifts": "The blank only adds HfO₂ to HfO₂, which should shift nothing, yet its vacuum step lies 0.21 ± 0.05 V from that of the stack with no layer, for an unknown cause. So the zero of these shifts is unsure by about that much, and those from the blank were mostly more negative than the measured ones. This layer's mean shift is negative from the blank and positive from the stack with no layer, so the calculation doesn't show which way it moves a threshold.", "threshold_shift_of_all_cells_V": {"mean": -0.17, "standard_error": 0.089, "cells": 127, "mean_from_the_stack_with_no_layer": 0.041}, "r2SCAN": {"vacuum_step_hafnia_less_silica_eV": -2.257, "slab_gap_eV": 4.062, "highest_filled_state_shares": {"O": 0.95, "Si": 0.05, "Hf": 0.0, "Be": 0.0, "P": 0.0}, "lowest_empty_state_shares": {"O": 0.39, "Si": 0.0, "Hf": 0.61, "Be": 0.0, "P": 0.0}, "threshold_shift_V": 0.465, "largest_force_left_eV_per_angstrom": 0.11, "dopants": {"Be": {"effective_coordination_number": 3.24, "oxygen_bond_angstrom": 1.593, "share_of_its_oxygens_on_Si": 0.57, "share_of_its_oxygens_on_Hf": 0.71}, "P": {"effective_coordination_number": 3.98, "oxygen_bond_angstrom": 1.528, "share_of_its_oxygens_on_Si": 0.25, "share_of_its_oxygens_on_Hf": 0.75}}, "Si_O_Si_bridges": 43, "oxygens_on_one_Si": 10, "O_O_bonds": 0}, "structure_from_the_learned_potentials": {"cell_angstrom": [10.5, 10.5, 28.0], "elements": "O Si O O O O O O O O O O O Si Si Si O O Si Si O O O O Si Si O Si Si O Si O Si O O O O Si O Si Si O O O Si O O O O O Si O O O O O O O Si O Si O Si O O Si Si Si Si O O O O Hf O O O Hf O O O Hf O O Hf O O Hf Hf O O Hf O O O O Hf O O O O Hf Hf O Hf O Hf Hf O Hf O O O Hf O O Hf O O Hf O O O Hf Hf O Hf O O O O Hf Hf O O Hf O O O O O Hf O O O Be O Be O O P O O O P", "tags": "10011000111011110011001000001110011011000111110101101001111000011100110012112122211122112221111112212122222121121222112122112111221221122111222111111111111", "positions_angstrom": [[7.096, 9.339, 12.7], [8.002, 7.991, 6.163], [7.133, 3.147, 7.534], [8.026, 6.509, 9.618], [1.55, 6.566, 10.785], [8.863, 3.274, 5.626], [6.727, 7.056, 5.776], [1.797, 2.548, 8.613], [8.236, 8.021, 14.616], [5.645, 5.22, 13.319], [1.595, 8.487, 9.001], [3.029, 1.208, 6.699], [9.811, 9.628, 13.117], [5.701, 9.996, 12.156], [2.257, 6.046, 12.158], [3.246, 8.645, 13.744], [7.755, 9.486, 5.501], [6.931, 1.698, 5.277], [5.083, 4.907, 11.852], [0.858, 10.089, 12.822], [6.109, 5.636, 7.909], [7.339, 0.576, 7.637], [0.225, 2.758, 10.656], [2.779, 5.827, 8.515], [5.842, 5.8, 6.322], [6.678, 1.872, 8.404], [9.803, 2.257, 8.082], [6.895, 0.259, 6.079], [4.777, 8.863, 9.477], [1.239, 4.998, 12.841], [8.746, 6.679, 15.385], [10.271, 7.116, 8.294], [10.006, 3.238, 6.763], [1.192, 9.427, 11.388], [5.061, 3.337, 11.36], [5.298, 10.439, 6.081], [5.839, 5.697, 10.641], [6.298, 2.344, 11.413], [10.113, 4.796, 7.209], [2.876, 5.554, 6.915], [8.895, 7.682, 8.952], [6.966, 1.976, 9.982], [7.396, 3.293, 12.166], [5.46, 9.834, 10.568], [8.347, 9.341, 13.718], [9.281, 1.982, 13.055], [8.03, 8.326, 7.748], [2.8, 7.212, 13.132], [1.516, 6.285, 6.33], [4.371, 9.415, 12.841], [0.568, 9.377, 9.904], [4.183, 9.732, 8.246], [5.943, 1.088, 12.348], [0.881, 2.665, 6.114], [4.234, 6.1, 6.191], [9.535, 8.785, 9.958], [1.845, 9.443, 13.913], [3.708, 7.836, 10.112], [2.373, 7.13, 9.511], [3.01, 3.944, 6.721], [10.464, 6.344, 6.87], [6.355, 4.455, 5.507], [4.367, 0.51, 7.284], [9.348, 4.379, 13.14], [0.49, 0.385, 9.363], [6.427, 6.368, 9.32], [2.219, 2.569, 7.033], [7.271, 3.165, 5.921], [0.417, 1.992, 9.254], [5.93, 7.867, 9.02], [9.401, 7.14, 5.864], [5.075, 1.674, 8.187], [7.309, 9.998, 18.541], [9.149, 10.08, 22.295], [1.912, 9.724, 17.156], [0.116, 9.651, 19.021], [5.649, 8.616, 20.902], [8.922, 5.84, 18.548], [2.149, 0.839, 20.715], [2.15, 3.364, 20.903], [7.4, 0.873, 22.671], [5.7, 6.268, 18.555], [2.088, 7.234, 17.124], [9.477, 9.873, 16.742], [7.398, 7.498, 21.191], [3.897, 6.124, 22.663], [5.428, 7.406, 17.045], [0.531, 2.944, 12.602], [2.149, 10.081, 22.296], [3.9, 8.932, 22.723], [9.147, 0.833, 20.712], [5.838, 0.779, 18.647], [7.519, 2.004, 19.158], [1.921, 4.363, 17.435], [3.855, 2.091, 19.033], [7.474, 7.147, 19.133], [7.298, 3.538, 16.648], [3.899, 0.874, 22.666], [2.149, 8.614, 20.904], [4.193, 10.148, 18.208], [5.65, 6.09, 20.71], [2.319, 5.928, 18.604], [3.899, 2.249, 21.196], [9.149, 3.359, 20.907], [5.649, 4.833, 22.292], [7.396, 3.683, 22.722], [3.898, 7.5, 21.193], [0.567, 3.071, 16.638], [7.398, 8.932, 22.718], [3.76, 8.489, 17.111], [7.516, 5.588, 15.456], [0.4, 3.68, 22.722], [5.403, 4.307, 15.984], [5.65, 10.082, 22.295], [9.151, 8.611, 20.904], [0.396, 6.122, 22.672], [9.0, 0.498, 18.686], [3.832, 7.333, 19.083], [9.152, 6.083, 20.711], [2.2, 0.739, 18.441], [2.143, 6.088, 20.713], [3.9, 3.683, 22.721], [0.403, 1.823, 18.652], [0.377, 8.441, 17.515], [0.398, 7.494, 21.197], [3.905, 8.576, 15.186], [3.998, 3.296, 17.285], [1.252, 1.153, 12.789], [0.4, 8.93, 22.723], [7.398, 6.124, 22.663], [9.405, 4.164, 17.306], [2.149, 4.832, 22.295], [7.398, 2.246, 21.197], [0.349, 6.826, 18.966], [4.153, 4.853, 18.53], [0.399, 2.246, 21.196], [5.649, 3.366, 20.901], [8.173, 0.145, 14.768], [5.754, 2.176, 17.164], [2.461, 1.984, 16.841], [5.652, 0.84, 20.714], [9.149, 4.831, 22.295], [0.397, 0.871, 22.667], [7.118, 4.811, 18.22], [9.174, 7.117, 16.968], [0.18, 5.052, 14.096], [3.521, 5.202, 11.687], [6.058, 5.178, 14.782], [10.162, 6.26, 14.815], [0.665, 3.666, 14.787], [8.394, 3.195, 13.325], [7.694, 3.081, 14.666], [8.454, 1.566, 16.823], [10.471, 1.267, 15.477], [9.182, 0.598, 15.839]]}, "structure_after_r2SCAN": {"cell_angstrom": [10.5, 10.5, 28.0], "elements": "O Si O O O O O O O O O O O Si Si Si O O Si Si O O O O Si Si O Si Si O Si O Si O O O O Si O Si Si O O O Si O O O O O Si O O O O O O O Si O Si O Si O O Si Si Si Si O O O O Hf O O O Hf O O O Hf O O Hf O O Hf Hf O O Hf O O O O Hf O O O O Hf Hf O Hf O Hf Hf O Hf O O O Hf O O Hf O O Hf O O O Hf Hf O Hf O O O O Hf Hf O O Hf O O O O O Hf O O O Be O Be O O P O O O P", "tags": "10011000111011110011001000001110011011000111110101101001111000011100110012112122211122112221111112212122222121121222112122112111221221122111222111111111111", "positions_angstrom": [[7.022, 9.273, 12.639], [8.002, 7.991, 6.163], [7.133, 3.147, 7.534], [8.015, 6.515, 9.628], [1.492, 6.527, 10.76], [8.863, 3.274, 5.626], [6.727, 7.056, 5.776], [1.797, 2.548, 8.613], [8.097, 7.9, 14.561], [5.514, 5.104, 13.294], [1.581, 8.484, 9.001], [3.029, 1.208, 6.699], [9.745, 9.516, 13.147], [5.62, 9.955, 12.145], [2.178, 5.978, 12.127], [3.172, 8.571, 13.723], [7.755, 9.486, 5.501], [6.931, 1.698, 5.277], [5.002, 4.844, 11.796], [0.782, 10.011, 12.829], [6.109, 5.636, 7.909], [7.339, 0.576, 7.637], [0.2, 2.757, 10.639], [2.779, 5.827, 8.515], [5.842, 5.8, 6.322], [6.678, 1.872, 8.404], [9.803, 2.257, 8.082], [6.895, 0.259, 6.079], [4.741, 8.839, 9.467], [1.162, 4.936, 12.838], [8.586, 6.551, 15.336], [10.271, 7.116, 8.294], [10.006, 3.238, 6.763], [1.143, 9.362, 11.402], [4.983, 3.282, 11.267], [5.298, 10.439, 6.081], [5.808, 5.665, 10.636], [6.216, 2.287, 11.384], [10.113, 4.796, 7.209], [2.876, 5.554, 6.915], [8.895, 7.682, 8.952], [6.953, 1.93, 9.989], [7.28, 3.248, 12.171], [5.384, 9.821, 10.567], [8.252, 9.228, 13.674], [9.182, 1.882, 12.966], [8.03, 8.326, 7.748], [2.734, 7.143, 13.101], [1.516, 6.285, 6.33], [4.304, 9.37, 12.857], [0.552, 9.369, 9.903], [4.183, 9.732, 8.246], [5.85, 1.05, 12.348], [0.881, 2.665, 6.114], [4.234, 6.1, 6.191], [9.518, 8.792, 9.954], [1.781, 9.376, 13.916], [3.673, 7.816, 10.112], [2.34, 7.112, 9.508], [3.01, 3.944, 6.721], [10.464, 6.344, 6.87], [6.355, 4.455, 5.507], [4.367, 0.51, 7.284], [9.266, 4.278, 13.117], [0.496, 0.387, 9.394], [6.418, 6.357, 9.325], [2.219, 2.569, 7.033], [7.271, 3.165, 5.921], [0.416, 1.987, 9.241], [5.91, 7.855, 9.034], [9.401, 7.14, 5.864], [5.075, 1.674, 8.187], [7.162, 9.803, 18.439], [8.989, 9.826, 22.254], [1.757, 9.519, 17.163], [-0.108, 9.378, 18.992], [5.489, 8.362, 20.86], [8.765, 5.65, 18.493], [1.989, 0.585, 20.674], [1.99, 3.11, 20.862], [7.24, 0.619, 22.629], [5.541, 6.052, 18.505], [1.942, 7.019, 17.077], [9.383, 9.71, 16.664], [7.238, 7.244, 21.15], [3.737, 5.87, 22.621], [5.263, 7.187, 17.002], [0.457, 2.868, 12.572], [1.989, 9.827, 22.255], [3.74, 8.678, 22.681], [8.987, 0.58, 20.671], [5.696, 0.574, 18.593], [7.366, 1.782, 19.121], [1.768, 4.148, 17.418], [3.717, 1.884, 18.984], [7.306, 6.93, 19.093], [7.151, 3.345, 16.606], [3.739, 0.62, 22.625], [1.989, 8.36, 20.863], [4.045, 9.947, 18.167], [5.49, 5.836, 20.668], [2.163, 5.719, 18.556], [3.739, 1.995, 21.154], [8.989, 3.105, 20.865], [5.489, 4.579, 22.25], [7.236, 3.43, 22.68], [3.738, 7.246, 21.152], [0.418, 2.894, 16.588], [7.238, 8.678, 22.677], [3.604, 8.284, 17.08], [7.367, 5.458, 15.413], [0.24, 3.427, 22.68], [5.265, 4.129, 15.935], [5.49, 9.828, 22.254], [8.991, 8.357, 20.862], [0.236, 5.868, 22.63], [8.861, 0.283, 18.637], [3.672, 7.117, 19.047], [8.992, 5.829, 20.669], [2.084, 0.559, 18.385], [1.983, 5.834, 20.671], [3.74, 3.429, 22.68], [0.25, 1.595, 18.618], [0.219, 8.231, 17.471], [0.238, 7.24, 21.155], [3.809, 8.458, 15.175], [3.857, 3.103, 17.219], [1.154, 1.08, 12.784], [0.24, 8.676, 22.682], [7.238, 5.871, 22.621], [9.268, 3.986, 17.273], [1.989, 4.578, 22.253], [7.238, 1.992, 21.155], [0.195, 6.606, 18.927], [3.998, 4.644, 18.471], [0.239, 1.992, 21.154], [5.489, 3.112, 20.86], [8.041, 0.021, 14.728], [5.618, 1.987, 17.123], [2.317, 1.79, 16.786], [5.492, 0.586, 20.673], [8.989, 4.577, 22.254], [0.237, 0.617, 22.626], [6.969, 4.612, 18.164], [8.993, 6.955, 16.932], [0.069, 4.953, 14.068], [3.438, 5.138, 11.635], [5.916, 5.041, 14.755], [10.02, 6.153, 14.79], [0.546, 3.562, 14.778], [8.312, 3.093, 13.285], [7.642, 2.948, 14.64], [8.341, 1.398, 16.788], [10.343, 1.12, 15.407], [9.064, 0.445, 15.791]]}, "run_times": ["melt and quench of 2 cells with the learned potential PET-MAD, 64 runs (155 atoms): 3,953 to 5,178 s each on 4 vCPUs (AMD EPYC).", "r²SCAN relaxation, 128 runs (155 atoms): 99 to 904 s each on 16 vCPUs (AMD EPYC, Intel Xeon).", "HSE06 single point, 3 runs (155 atoms): 358 to 512 s each on 16 vCPUs (AMD EPYC)."]}